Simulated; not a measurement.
{"formula": "C18H9F4NO2", "space_group": "P-1", "property": "refractive index and optical absorption", "method": {"name": "r²SCAN+rVV10 by independent particles, moved to HSE06's gap, without excitons, local fields, phonons or spin–orbit coupling", "program": "dft", "known_error": "In our tests on three crystals of molecules or rare-gas atoms the refractive index was 6 to 9% too high, partly because their relaxed cells are denser than the measured ones."}, "notes": ["Local fields, which are strong in a molecule or a molecular ion, would lower the index most along its bonds, and can halve the birefringence, though they hardly changed a carbonate's.", "The onsets rest on HSE06's gap, which is too narrow in such crystals, and leave out excitons, which lower a real edge and so take back much of that error, or reverse it. In our two tests, that gap lay 0.3 and 0.4 eV above the measured edge of absorption.", "Coordinates of k are in the reciprocal axes of the conventional cell."], "caution": "The crystal's structure or ground state is in some doubt; see the notes after the results.", "values": {"refractive_index_at_long_wavelengths": 1.85, "electronic_permittivity": 3.42, "refractive_index_at_589_nm": 1.94, "refractive_index_at_589_nm_by_polarisation": {"at 42° from b": 1.6, "at 13° from a": 1.96, "at 49° from c": 2.19}, "birefringence_at_long_wavelengths": 0.487, "birefringence_at_589_nm": 0.589, "abbe_number": null, "onset_of_direct_absorption_at_1_per_μm_eV": 2.68, "onset_above_band_gap_eV": 0.03, "onset_of_direct_absorption_at_10_per_μm_eV": 3.75, "direct_absorption_at_589_nm_per_μm": 0, "efficiency_of_an_ideal_solar_cell_0.5_μm_thick_by_direct_absorption_percent": 7.6}, "structure": {"cell": {"a": 6.158, "b": 9.75, "c": 11.966, "alpha": 84.62, "beta": 87.99, "gamma": 73.68}, "sites": [["C", "2i", -0.0057, 0.1935, 0.0636], ["C", "2i", 0.0064, 0.5916, 0.6775], ["C", "2i", 0.0318, 0.0593, 0.677], ["C", "2i", 0.0512, 0.0772, 0.144], ["C", "2i", 0.0717, 0.4895, 0.7682], ["C", "2i", 0.0996, 0.2522, 0.5519], ["C", "2i", 0.0997, 0.9468, 0.7704], ["C", "2i", 0.1004, 0.7329, 0.5062], ["C", "2i", 0.1652, 0.15, 0.6421], ["C", "2i", 0.1683, 0.6257, 0.6032], ["C", "2i", 0.169, 0.9259, 0.3799], ["C", "2i", 0.2228, 0.7136, 0.9371], ["C", "2i", 0.2345, 0.8232, 0.4693], ["C", "2i", 0.2992, 0.4186, 0.7859], ["C", "2i", 0.3136, 0.8504, 0.7739], ["C", "2i", 0.3781, 0.7381, 0.8571], ["C", "2i", 0.397, 0.5552, 0.6235], ["C", "2i", 0.4619, 0.4515, 0.713], ["H", "2i", 0.0552, 0.5352, 0.1748], ["H", "2i", 0.1713, 0.3526, 0.3344], ["H", "2i", 0.2013, 0.3253, 0.529], ["H", "2i", 0.2715, -0.0018, 0.3559], ["H", "2i", 0.3172, 0.1439, 0.6877], ["H", "2i", 0.3505, 0.338, 0.8557], ["H", "2i", 0.3883, 0.8163, 0.5133], ["H", "2i", 0.3605, 0.6039, 0.2741], ["H", "2i", 0.4752, 0.4208, 0.4334], ["O", "2i", 0.2687, 0.8452, 0.1356], ["O", "2i", 0.4368, 0.014, 0.115], ["N", "2i", 0.2691, 0.971, 0.1313], ["F", "2i", 0.1361, 0.2135, 0.9819], ["F", "2i", 0.282, 0.6055, 0.0157], ["F", "2i", 0.4108, 0.3446, 0.14], ["F", "2i", 0.4691, 0.8616, 0.6954]], "relaxed_in": "r²SCAN+rVV10", "starting_structure": "a measured one from the Crystallography Open Database"}, "ground_state": {"method": "r²SCAN+rVV10", "program": "dft", "energy_above_hull_meV_per_atom": 424, "magnetic_order": "none"}, "notes_on_the_results": {"notes": ["Every transition is moved up by 0.77 eV, which makes the least direct gap 2.68 eV, as in HSE06. The band gap in HSE06 is 2.65 eV, and without phonons nothing is absorbed between the two.", "The transition across r²SCAN+rVV10's least direct gap, at a point near k = (0.28, −0.07, 0.43), is weak: its Kane energy 2|p|²/m is 0.07 eV, as a mean over polarisations. The first transition at that point whose mean Kane energy is 1 eV or more lies 1.53 eV higher.", "Some polarisation reaches 1 per μm at 2.68 eV, and at 3.54 eV all of them do, a spread of 0.86 eV. The first polarisation lies at 29° from c and the last at 39° from c, 61° apart. In between, the strongest absorption falls back to 0.84 per μm, at 3.38 eV.", "Up to 10 eV, the mean ε₂, smoothed by 0.1 eV, has peaks of 5.3 at 4.4 eV, 2.8 at 5.4 eV, 5.7 at 6.1 eV and 2.0 at 7.1 eV.", "The mean index rises by 0.1029 from 656 to 486 nm, for an Abbe number of 9.1, which doesn't count, since the crystal absorbs at or near those wavelengths.", "Sunlight (AM1.5G) offers 4.5 mA/cm² above the band gap of 2.65 eV, of which a film 500 nm thick on a mirror, with no reflection at its front, absorbs 3.5. With only the radiative loss of a perfect absorber with that gap, a film's efficiency would be 7.6%.", "The remaining notes are on the crystal's structure and ground state.", "Its volume ends 6% smaller than in the measured structure from which it began. The calculation leaves out thermal and zero-point expansion.", "In our tests on crystals of molecules, so narrow a gap in r²SCAN+rVV10 was typically 25 to 40% narrower than HSE06's, which may itself be too narrow."]}, "run_times": {"this_property": ["HSE06 single point with band energies (68 atoms, 16 k-points, bands at 5 k-points): 51 s on 32 vCPUs (Intel Xeon).", "r²SCAN+rVV10 single point with independent-particle optics (68 atoms, 30 k-points, 291 bands, k·p interpolation between the k-points): 84 s on 16 vCPUs (Intel Xeon).", "r²SCAN+rVV10 single point with independent-particle optics (68 atoms, 30 k-points, 1 k-point for the optics, 88 empty bands): 49 s on 16 vCPUs (Intel Xeon).", "Together these used 63 vCPU-minutes."]}}